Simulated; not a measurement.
{"kind": "a ferroelectric domain wall in a random alloy", "material": "Al₀.₇₅₀Mg₀.₁₂₅Hf₀.₁₂₅N", "phase": "wurtzite (P6₃mc), whose non-polar parent has flat hexagonal layers. That phase is assumed, and needn't be the stable one, nor switch in practice", "condition": "on its own relaxed lattice", "wall": "180° wall on (11-20), the armchair inversion boundary", "method": "Plane-wave PAW DFT at 0 K, with no applied field and no zero-point energy, in the DFT code, whose builds are named with the runs below. The main method is r²SCAN+rVV10, on whose forces the structures were relaxed. The periodic cell has 240 sites and two walls, and is 24 Å long. It holds one random arrangement (number 1), with the guests spread evenly over the planes, and its lattice is the single domain's, relaxed in the host's shape. The wall's energy is the mean of four walls, from two cells in which the domains have changed places, so that the alloy's local preference for either domain cancels. One wall was then put at four places, 1.6 Å apart, which climbing elastic bands join, with the wall held flat, so that all the rows of atoms in one plane reverse together. A wall that moves row by row meets lower barriers. The learned potential PET-MAD proposed starts and steps. It relaxed 6 shaken copies of each single domain, 11 of each place of the wall and several starting paths for each band, and DFT tried the lowest. A copy of a single domain in which a row had reversed wasn't counted, though in a rich alloy one can be lower. The values in r²SCAN, PBEsol, LDA and HSE06 are single points on the main method's structures, stretched as each one's lattice of the pure host is, which tend to agree better than separate relaxations would. In a rich alloy the pure host's stretch leaves the other methods under stress. The DFT code's energies are on a shifted 2×2×1 k-mesh, at a cutoff of 540 eV (510 in HSE06). Its search for lower electronic states was on for each of those points, which were closed shells, without spin.", "numerical_checks": "One arrangement in a small cell is only a sample. Along one series of AlScN the wall's energy strayed from a smooth trend by up to about 20%. Barriers hold only for the cell that is named, since in AlN eight lone defects' effects on one changed by 100% of their mean size, on average, in a cell of twice the area.", "series": ["The 180° wall on (11-20), the armchair inversion boundary, in AlN alloyed with Mg and Hf in the ratio 1:1, in arrangement 1, changing the share of its Al that is replaced", "The 180° wall on (11-20), the armchair inversion boundary, in AlN with about 25% of its Al replaced, in arrangement 1, changing the guests"], "lab_check": "No measured barrier or binding energy was found, nor any directly measured wall energy, so those are unchecked. The main method met five of six marks on walls' structure and gap, which were set beforehand. At GaN's (10-10) wall one domain's Ga layers lie 7.5 pm along c from the other's N layers, against a measured 8 ± 1 (7% less), and the wall expands by 4.7 pm, against 0 ± 4, which is the miss (1.7% of the planes' spacing; Labat et al., doi:10.1021/acsnano.5b03857). That plane is lower than (11-20), as is seen. The gap there is unchanged within 0.4%, where luminescence suggests a fall of 0.55% (arXiv:1607.04036). That met its mark only barely, so small changes of a gap shouldn't be trusted. In GaN with 31% Sc, the steps between facing columns are 2% larger for the metals, and 15% smaller for N, than those imaged in a film that its authors modelled at that share (arXiv:2312.08645).", "wall_energy_mJ_per_m2": {"r²SCAN+rVV10": 268, "r²SCAN": 257, "PBEsol": 256, "LDA": 269, "HSE06": 255}, "mean_barrier_of_the_three_steps_in_both_directions_mJ_per_m2": {"r²SCAN+rVV10": 194, "r²SCAN": 195, "PBEsol": 176, "LDA": 186, "HSE06": 190}, "agreement": "The methods agree on the sign of the wall's energy, and span 5% of the largest value. The methods agree on the sign of the mean barrier to one step of the wall, and span 10% of the largest value.", "frame": "The wall lies in the xy plane, with the domain A above it and B below, and a step moves it upwards, so that B grows. From the non-polar parent, A's cations are shifted against its anions towards +x, and B's towards −x, and at a 90° wall both towards +z as well. A row is a line of atoms along x.", "steps": [{"band": 1, "cations_in_the_rows_that_reverse": {"Al": 6, "Mg": 1, "Hf": 1}, "barrier_upwards_and_downwards_eV": {"r²SCAN+rVV10": [1.251, 1.379], "r²SCAN": [1.258, 1.376], "PBEsol": [1.127, 1.227], "LDA": [1.174, 1.289], "HSE06": [1.215, 1.36]}}, {"band": 2, "cations_in_the_rows_that_reverse": {"Al": 6, "Mg": 1, "Hf": 1}, "barrier_upwards_and_downwards_eV": {"r²SCAN+rVV10": [1.663, 1.43], "r²SCAN": [1.666, 1.444], "PBEsol": [1.524, 1.33], "LDA": [1.575, 1.364], "HSE06": [1.644, 1.389]}}, {"band": 3, "cations_in_the_rows_that_reverse": {"Al": 6, "Mg": 1, "Hf": 1}, "barrier_upwards_and_downwards_eV": {"r²SCAN+rVV10": [0.995, 1.38], "r²SCAN": [0.999, 1.384], "PBEsol": [0.908, 1.258], "LDA": [0.949, 1.304], "HSE06": [0.967, 1.356]}}], "in_r²SCAN+rVV10": {"lattice_Å": {"a": 3.203, "c": 5.016}, "shift_between_the_domains_as_a_share_of_the_pure_host's": 0.957, "wall's_area_in_the_cell_Å2": 111.3, "pure_host's_wall_energy_mJ_per_m2": 299, "bonds_and_charges": {"about": "An ion's neighbours are the counter-ions within 1.27 times the mean of its three shortest bonds.", "in_a_single_domain": {"Al": {"ions_by_number_of_neighbours": {"4": 90}, "shortest_mean_longest_bond_Å": [1.805, 1.906, 2.024], "least_and_most_Bader_charge": [2.48, 2.5]}, "N": {"least_and_most_Bader_charge": [-2.5, -1.99]}, "Mg": {"ions_by_number_of_neighbours": {"4": 15}, "shortest_mean_longest_bond_Å": [1.979, 2.051, 2.142], "least_and_most_Bader_charge": [1.69, 1.7]}, "Hf": {"ions_by_number_of_neighbours": {"4": 15}, "shortest_mean_longest_bond_Å": [1.935, 2.034, 2.144], "least_and_most_Bader_charge": [2.29, 2.34]}}, "within_2.9_Å_of_the_walls": {"Al": {"ions_by_number_of_neighbours": {"4": 48}, "shortest_mean_longest_bond_Å": [1.796, 1.902, 2.06], "least_and_most_Bader_charge": [2.49, 2.51]}, "N": {"least_and_most_Bader_charge": [-2.51, -1.98]}, "Mg": {"ions_by_number_of_neighbours": {"4": 8}, "shortest_mean_longest_bond_Å": [1.966, 2.037, 2.119], "least_and_most_Bader_charge": [1.69, 1.7]}, "Hf": {"ions_by_number_of_neighbours": {"4": 8}, "shortest_mean_longest_bond_Å": [1.936, 2.033, 2.141], "least_and_most_Bader_charge": [2.31, 2.35]}}}}, "gap_on_the_k-mesh,_which_misses_Γ,_in_a_single_domain_and_with_the_walls_eV": {"r²SCAN+rVV10": [3.1, 3.19], "HSE06": [3.9, 4.0]}, "structure_in_r²SCAN+rVV10": {"about": "The atoms within 2.9 Å of the plane where the domains were joined, in Å.", "cell": [[10.032, 0.0, 0.0], [0.0, 11.096, 0.0], [-0.037, 2.754, 24.096]], "atoms": ["Al -0.232 4.533 -2.420", "Al 2.196 6.337 -2.419", "N 0.297 6.377 -2.401", "N 2.684 4.516 -2.422", "Al -0.253 10.142 -2.463", "Al 2.191 0.890 -2.399", "N 0.304 0.847 -2.450", "N 2.757 10.171 -2.297", "Mg 4.728 4.507 -2.392", "Al 7.295 6.325 -2.357", "N 5.420 6.453 -2.273", "N 7.872 4.542 -2.456", "Hf 4.779 10.161 -2.388", "Al 7.327 0.966 -2.465", "N 5.440 0.929 -2.551", "N 7.822 10.220 -2.485", "Al -0.196 1.792 -0.842", "Al 2.201 3.587 -0.867", "N 0.280 3.639 -0.817", "N 2.664 1.795 -0.840", "Al -0.162 7.254 -0.825", "Al 2.133 9.146 -0.846", "N 0.127 9.155 -0.849", "N 2.705 7.334 -0.850", "Mg 4.747 1.796 -0.863", "Al 7.363 3.579 -0.883", "N 5.461 3.625 -0.774", "N 7.936 1.849 -0.967", "Al 4.643 7.349 -0.842", "Hf 7.514 9.126 -0.770", "N 5.374 9.057 -0.762", "N 7.944 7.114 -0.794", "Al 0.392 10.105 0.880", "Al 2.765 0.778 0.756", "N 0.015 0.854 0.810", "N 2.310 10.030 0.782", "Al 0.438 4.531 0.840", "Al 2.808 6.411 0.831", "N -0.048 6.343 0.864", "N 2.399 4.555 0.821", "Al 5.407 10.046 0.884", "Mg 7.958 0.894 0.833", "N 4.701 0.636 0.807", "N 7.268 10.147 0.871", "Hf 5.426 4.638 0.875", "Al 8.080 6.294 0.861", "N 4.732 6.545 0.814", "N 7.510 4.508 0.876", "Al 0.482 7.359 2.386", "Al 2.886 9.204 2.400", "N -0.123 9.063 2.296", "N 2.371 7.317 2.422", "Al 0.455 1.747 2.409", "Al 2.822 3.610 2.416", "N -0.108 3.620 2.421", "N 2.404 1.779 2.377", "Al 5.380 7.368 2.347", "Mg 7.931 9.187 2.459", "N 4.852 9.153 2.444", "N 7.264 7.182 2.303", "Hf 5.304 1.689 2.414", "Al 8.031 3.550 2.447", "N 4.730 3.644 2.534", "N 7.321 1.839 2.531"]}, "run_times": ["r²SCAN+rVV10 relaxation of the unit cell, with starts or steps proposed by the learned potential PET-MAD, and its Berry phases (4 atoms): 26 s on 8 vCPUs (AMD EPYC).", "r²SCAN+rVV10 relaxations and elastic bands of a clean wall in the DFT code, with starts or steps proposed by the learned potential PET-MAD (60 atoms): 322 s on 8 vCPUs (AMD EPYC).", "r²SCAN+rVV10 single points, with a search for lower electronic states (60 atoms): 61 s on 8 vCPUs (AMD EPYC).", "r²SCAN+rVV10 relaxations of the alloy's two single domains, in the DFT code, with starts or steps proposed by the learned potential PET-MAD (240 atoms): 1,057 s on 16 vCPUs (Intel Xeon).", "r²SCAN+rVV10 relaxations of the alloy with the wall at one place, in the DFT code, with starts or steps proposed by the learned potential PET-MAD, 5 runs (240 atoms): 272 to 513 s each on 16 vCPUs (AMD EPYC, Intel Xeon, Intel Xeon 6975P-C).", "r²SCAN+rVV10 elastic bands of one step of the wall, in the DFT code, with starts or steps proposed by the learned potential PET-MAD, 3 runs (240 atoms): 1,405 to 5,191 s each on 16 vCPUs (AMD EPYC, Intel Xeon).", "r²SCAN+rVV10 single points, with a search for lower electronic states (240 atoms): 1,782 s on 16 vCPUs (AMD EPYC).", "r²SCAN relaxation of the unit cell, with starts or steps proposed by the learned potential PET-MAD, and its Berry phases (4 atoms): 22 s on 8 vCPUs (AMD EPYC).", "r²SCAN single points, with a search for lower electronic states (240 atoms): 3,492 s on 16 vCPUs (Intel Xeon).", "PBEsol relaxation of the unit cell, with starts or steps proposed by the learned potential PET-MAD, and its Berry phases (4 atoms): 20 s on 8 vCPUs (AMD EPYC).", "PBEsol single points, with a search for lower electronic states (240 atoms): 644 s on 16 vCPUs (Intel Xeon).", "LDA relaxation of the unit cell, with starts or steps proposed by the learned potential PET-MAD, and its Berry phases (4 atoms): 17 s on 8 vCPUs (AMD EPYC).", "LDA single points, with a search for lower electronic states (240 atoms): 1,138 s on 16 vCPUs (Intel Xeon).", "HSE06 relaxation of the unit cell, with starts or steps proposed by the learned potential PET-MAD (4 atoms): 19 s on 8 vCPUs (AMD EPYC).", "HSE06 single points, with a search for lower electronic states (240 atoms): 19,369 s on 16 vCPUs (Intel Xeon)."]}